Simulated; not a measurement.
{"formula": "Sr2BiVO6", "space_group": "Cmc2_1", "property": "refractive index and optical absorption", "method": {"name": "r²SCAN by independent particles, moved to HSE06's gap, without excitons, local fields, phonons or spin–orbit coupling", "program": "dft", "known_error": "In our tests on 54 crystals with direct gaps over 1.2 eV, it missed the refractive index measured below the gap by 3% on average, while Abbe numbers were about a quarter too high, and absorption near the edge was often only half the measured."}, "notes": ["If p, d or f levels of Bi form a band edge, spin–orbit coupling mixes them, which can brighten a weak or forbidden transition, though not one that parity forbids, and can shrink the spread between polarisations.", "The onsets share the error of HSE06's gap. In our tests on 35 oxides of early transition metals to which it gave over 4 eV, HSE06's gap was always wider than the measured one, mostly an edge of absorption, by 1.0 eV on average.", "Coordinates of k are in the reciprocal axes of the conventional cell.", "The remaining notes are on the crystal's structure and ground state.", "With spin–orbit coupling a gap in r²SCAN is usually too narrow, so it needn't be nearer the real one than the gap without."], "caution": "Some of these results are doubtful; see the notes after them.", "structure": {"cell": {"a": 9.411, "b": 12.299, "c": 5.716}, "sites": [["Sr", "8b", 0.1968, 0.1094, 0], ["Bi", "4a", 0, 0.4164, 0.0179], ["V", "4a", 0, 0.1846, 0.4513], ["O", "4a", 0, 0.0552, 0.336], ["O", "4a", 0, 0.1874, 0.7507], ["O", "8b", 0.1431, 0.4951, 0.7572], ["O", "8b", 0.1475, 0.2456, 0.3352]], "relaxed_in": "r²SCAN", "starting_structure": "a calculated one from the Open Quantum Materials Database"}, "values": {"refractive_index_at_long_wavelengths": 1.96, "electronic_permittivity": 3.86, "refractive_index_at_589_nm": 2.02, "refractive_index_at_589_nm_by_polarisation": {"along a": 2.01, "along b": 1.96, "along c": 2.08}, "birefringence_at_long_wavelengths": 0.106, "birefringence_at_589_nm": 0.119, "abbe_number": 26, "onset_of_direct_absorption_at_1_per_μm_eV": 4.22, "onset_above_band_gap_eV": 0.03, "onset_of_direct_absorption_at_10_per_μm_eV": 5.13, "direct_absorption_at_589_nm_per_μm": 0, "efficiency_of_an_ideal_solar_cell_0.5_μm_thick_by_direct_absorption_percent": 0.0}, "ground_state": {"method": "r²SCAN", "program": "dft", "energy_above_hull_meV_per_atom": 0, "magnetic_order": "none"}, "notes_on_the_results": {"notes": ["Every transition is moved up by 0.83 eV, which makes the least direct gap 4.19 eV, as in HSE06. That is also its band gap, to within 0.02 eV.", "The transition across r²SCAN's least direct gap, at the zone-boundary point k = (0.5, 0.5, 0), is weak: its Kane energy 2|p|²/m is 0.09 eV, as a mean over polarisations (0.00 along a, 0.00 along b and 0.27 along c). The first transition at that point whose mean Kane energy is 1 eV or more lies 1.60 eV higher.", "Some polarisation reaches 1 per μm at 4.19 eV, and at 4.59 eV all of them do, a spread of 0.39 eV. By axis, it is first reached at 4.59 eV along a, 4.31 eV along b and 4.19 eV along c.", "Up to 11 eV, the mean ε₂, smoothed, has peaks of 0.50 at 4.4 eV, 3.7 at 5.8 eV, 5.7 at 6.7 eV and 5.7 at 8.5 eV.", "Spin–orbit coupling, which is left out, narrows the least direct gap by 0.28 eV, and may move the onsets by as much.", "The remaining notes are on the crystal's structure and ground state.", "Without spin–orbit coupling, a wide gap in r²SCAN of an oxide of Bi is typically within about 10% of the measured edge of absorption."]}, "run_times": {"this_property": ["HSE06 single point with band energies (20 atoms, 16 k-points, bands at 1 k-point): 25 s on 16 vCPUs (AMD EPYC).", "r²SCAN single point with independent-particle optics, 2 runs (20 atoms, 54 k-points): 40 s (1 k-point for the optics, 64 empty bands) and 14 min (98 empty bands) on 4 vCPUs (AMD EPYC).", "Together these used 63 vCPU-minutes."]}}